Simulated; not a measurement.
{"formula": "AgHgCl4", "space_group": "P2_1/c", "property": "phonon spectrum", "method": {"name": "harmonic phonons by finite displacements in r²SCAN+rVV10", "program": "Our DFT code for the forces and phonopy 4.13 for the interpolation, with our own scripts for the force constants and sums", "known_error": "In our tests of r²SCAN, 11 of 136 crystals with a measured structure had an imaginary mode, and in 7 crystals whose lowest mode was at 20i to 73i cm⁻¹, VASP's lay within 9 cm⁻¹ of it."}, "notes": ["The force constants are from frozen waves at 8 distinct wavevectors, on a superlattice that is at least 7 Å across.", "A negative frequency is an imaginary one.", "Wavevectors q are in the reciprocal axes of the conventional cell.", "The values leave out spin–orbit coupling.", "The remaining notes are on the crystal's structure and ground state.", "Without a U, the gap in r²SCAN+rVV10 of a compound with moments on an open d shell can be several times too narrow.", "r²SCAN+rVV10 can choose the wrong magnetic order, or give one to a crystal that really has none."], "caution": "Some of these results are doubtful; see the notes after them.", "values": {"has_imaginary_modes": null, "highest_frequency_cm-1": 339, "optical_frequencies_at_gamma_cm-1": [19, 22, 28, 30, 34, 39, 43, 62, 68, 87, 91, 94, 96, 98, 114, 116, 121, 125, 127, 130, 137, 149, 157, 219, 221, 223, 230, 241, 244, 272, 283, 322, 333], "frequencies_at_zone_boundary_cm-1": {"q = (0, 0, 1/2)": [15, 15, 15, 15, 26, 26, 31, 31, 38, 38, 64, 64, 88, 88, 98, 98, 108, 108, 114, 114, 129, 129, 134, 134, 154, 154, 221, 221, 225, 225, 243, 243, 278, 278, 329, 329], "q = (1/2, 0, 0)": [17, 19, 22, 25, 26, 27, 34, 34, 45, 50, 50, 54, 97, 97, 97, 107, 112, 118, 120, 124, 130, 134, 136, 136, 148, 149, 219, 221, 223, 229, 241, 244, 272, 283, 323, 334], "q = (1/2, 0, 1/2)": [24, 24, 26, 26, 26, 26, 33, 33, 44, 44, 51, 51, 96, 96, 105, 105, 112, 112, 124, 124, 131, 131, 134, 134, 148, 148, 221, 221, 225, 225, 243, 243, 277, 277, 329, 329], "q = (0, 1/2, 0)": [28, 28, 42, 42, 60, 60, 77, 77, 81, 81, 84, 84, 96, 96, 120, 120, 120, 120, 128, 128, 151, 151, 154, 154, 182, 182, 212, 212, 226, 226, 253, 253, 286, 286, 339, 339], "q = (0, 1/2, 1/2)": [28, 28, 42, 42, 60, 60, 78, 78, 82, 82, 84, 84, 94, 94, 119, 119, 123, 123, 126, 126, 152, 152, 155, 155, 182, 182, 212, 212, 226, 226, 253, 253, 286, 286, 339, 339], "q = (1/2, 1/2, 0)": [30, 30, 42, 42, 58, 58, 77, 77, 83, 83, 90, 90, 103, 103, 112, 112, 119, 119, 127, 127, 151, 151, 155, 155, 181, 181, 212, 212, 226, 226, 253, 253, 287, 287, 339, 339], "q = (1/2, 1/2, 1/2)": [30, 30, 42, 42, 58, 58, 77, 77, 85, 85, 89, 89, 101, 101, 113, 113, 119, 119, 127, 127, 151, 151, 156, 156, 180, 180, 212, 212, 225, 225, 253, 253, 287, 287, 339, 339]}, "dispersion_cm-1": {"(ζ, 0, 0)": {"ζ = 0": [0, 0, 0, 19, 22, 28, 30, 34, 39, 43, 62, 68, 87, 91, 94, 96, 98, 114, 116, 121, 125, 127, 130, 137, 149, 157, 219, 221, 223, 230, 241, 244, 272, 283, 322, 333], "ζ = 1/4*": [3, 11, 24, 25, 26, 28, 30, 33, 37, 43, 59, 61, 88, 96, 101, 108, 111, 111, 113, 121, 126, 130, 131, 137, 149, 155, 219, 221, 223, 229, 241, 244, 272, 283, 322, 334], "ζ = 1/2": [17, 19, 22, 25, 26, 27, 34, 34, 45, 50, 50, 54, 97, 97, 97, 107, 112, 118, 120, 124, 130, 134, 136, 136, 148, 149, 219, 221, 223, 229, 241, 244, 272, 283, 323, 334]}, "(0, ζ, 0)": {"ζ = 0": [0, 0, 0, 19, 22, 28, 30, 34, 39, 43, 62, 68, 87, 91, 94, 96, 98, 114, 116, 121, 125, 127, 130, 137, 149, 157, 219, 221, 223, 230, 241, 244, 272, 283, 322, 333], "ζ = 1/4*": [-20, 11, 19, 20, 29, 31, 59, 62, 64, 66, 84, 90, 91, 92, 93, 97, 114, 120, 139, 139, 144, 145, 155, 159, 168, 173, 208, 209, 221, 222, 245, 249, 275, 281, 330, 336], "ζ = 1/2": [28, 28, 42, 42, 60, 60, 77, 77, 81, 81, 84, 84, 96, 96, 120, 120, 120, 120, 128, 128, 151, 151, 154, 154, 182, 182, 212, 212, 226, 226, 253, 253, 286, 286, 339, 339]}, "(0, 0, ζ)": {"ζ = 0": [0, 0, 0, 19, 22, 28, 30, 34, 39, 43, 62, 68, 87, 91, 94, 96, 98, 114, 116, 121, 125, 127, 130, 137, 149, 157, 219, 221, 223, 230, 241, 244, 272, 283, 322, 333], "ζ = 1/4*": [8, 8, 14, 18, 20, 29, 30, 32, 38, 41, 62, 66, 87, 89, 96, 98, 101, 113, 114, 117, 127, 128, 131, 136, 151, 157, 219, 222, 222, 228, 242, 244, 274, 281, 325, 332], "ζ = 1/2": [15, 15, 15, 15, 26, 26, 31, 31, 38, 38, 64, 64, 88, 88, 98, 98, 108, 108, 114, 114, 129, 129, 134, 134, 154, 154, 221, 221, 225, 225, 243, 243, 278, 278, 329, 329]}}, "density_of_states": {"bin_width_cm-1": 20, "percent_of_modes": [3, 10, 8, 6, 10, 10, 10, 9, 5, 1, 6, 6, 5, 3, 3, 0, 6], "percent_imaginary": 2.1}, "mean_frequency_cm-1": null, "zero_point_energy_meV_per_atom": null, "vibrational_entropy_J_per_K_mol_atoms": null, "isochoric_heat_capacity_J_per_K_mol_atoms": null}, "structure": {"cell": {"a": 7.209, "b": 3.711, "c": 12.933, "beta": 118.3}, "sites": [["Ag", "2a", 0, 0, 0], ["Hg", "2d", 0.5, 0, 0.5], ["Cl", "4e", 0.015, 0.0018, 0.3751], ["Cl", "4e", 0.4693, 0.5993, 0.6329]], "relaxed_in": "r²SCAN+rVV10", "starting_structure": "a calculated one from the Alexandria database"}, "ground_state": {"method": "r²SCAN+rVV10", "program": "our DFT code", "energy_above_hull_meV_per_atom": 25, "magnetic_order": "antiferromagnetic"}, "notes_on_the_results": {"notes": ["No Born charges could be had, so the LO–TO splitting is left out near Γ, and the top of each band of modes may be too low. So may the highest frequency, and any gap between the bands may be too wide or not be real.", "It isn't settled whether any mode is imaginary. Although no mode is imaginary at the wavevectors that were calculated, the interpolation makes 2.1% of the modes between them imaginary, down to 25i cm⁻¹. Calculated directly at q = (2/5, 1/5, 0), where it gave 25i, the lowest mode is 27 cm⁻¹. The interpolation dips at q = (1/8, 0, 0) too, where there is no direct result.", "The zone's boundary is listed only where a wave doubles the cell. The softest mode there has 43% of its kinetic energy on Hg, 29% on Ag and 28% on Cl.", "The sums over the modes don't count as values, since they need every mode to be real, which is in doubt. With every imaginary mode, which is 2.1% of all, taken as a real one of the same size, the sums over the zone give a mean frequency of 138 cm⁻¹, a zero-point energy of 25.7 meV per atom, and at 298 K an entropy of 42.5 and a heat capacity of 23.7 J/(K·mol of atoms). The lowest gap in the spectrum runs from 182 to 208 cm⁻¹.", "The forces are those of its calculated antiferromagnetic order at 0 K.", "The dispersion's lines are in the reciprocal axes of the conventional cell, and run from Γ up to the wave that doubles the primitive cell. A point with * is interpolated, which is least sure for the lowest branches, and can make a real mode imaginary. On a superlattice under 10 Å across, a low mode with * can be off by half or more, as one was in our test of HfVGe. Here the interpolation may well make the lowest modes too soft. Without the LO–TO splitting, its longitudinal modes may be too low at ζ = 0, and any interpolated point is less sure.", "The remaining notes are on the crystal's structure and ground state.", "A non-collinear magnetic order, of which none was calculated, is likely to be lower."]}, "run_times": {"this_property": ["Our DFT code, r²SCAN+rVV10 single point, 110 runs (spin-polarised): from 22 s (12 atoms, 192 k-points) to 12 min (60 atoms, 36 k-points) on 16 vCPUs, summing to 4.7 h.", "Our DFT code, PBEsol+U single point, 4 runs (12 atoms, spin-polarised): from 12 s (18 k-points, light settings) to 26 s (36 k-points) on 4 vCPUs (Intel Xeon), summing to 67 s.", "Our DFT code, PBEsol+U search for the lowest filling of the orbitals, 2 runs (12 atoms, 8 k-points, spin-polarised, light settings): 11 to 41 s each on 4 vCPUs (Intel Xeon).", "Our DFT code, PBEsol+U relaxation, 2 runs (12 atoms, spin-polarised): 19 s (294 k-points, 2 steps) and 78 s (140 k-points, 9 steps) on 16 vCPUs.", "Our DFT code, PBEsol+U single point with band energies, 3 runs (12 atoms, 294 k-points, spin-polarised): from 21 s (bands at 201 k-points) to 43 s (bands at 45 k-points) on 16 vCPUs, summing to 95 s.", "phonopy, phonon spectrum and thermal properties from given force constants (12 atoms): 1 s on 4 vCPUs (AMD EPYC).", "phonopy, phonon density of states from given force constants (12 atoms): 2 s on 4 vCPUs (AMD EPYC).", "phonopy, phonon dispersion from given force constants (12 atoms): 1 s on 4 vCPUs (AMD EPYC).", "Together these used 76 vCPU-hours."]}}